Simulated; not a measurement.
{"formula": "Na2SrNp2O7", "space_group": "I4/mmm", "property": "effective masses", "method": {"name": "r²SCAN without spin–orbit coupling or phonons, as the bare bands' conductivity masses, averaged over each edge's carriers at 300 K", "program": "The DFT code and BoltzTraP2 26.3.1"}, "notes": ["A carrier's mass is the harmonic mean over directions.", "The distance to the next band is the least at one k-point, among the states within 0.1 eV of the edge.", "The masses are averaged over magnetic domains.", "The moments are held in their order, which a real crystal may have lost at 300 K. Another order, even of nearly the same energy, can halve or double a heavy mass.", "Values are capped at 50 mₑ. A heavier mass is only rough, and the interpolation's noise can make it far too light.", "In reality an actinide's 5f bands are much changed by spin–orbit coupling and by correlation, which are left out, so the figures for any edge that is made of them are only a rough guide.", "Coordinates of k are in the reciprocal axes of the conventional cell.", "The remaining notes are on the crystal's structure and ground state.", "A partly filled 5f shell has several states in r²SCAN, and a calculation can end in one that is up to 0.1 eV per atom above the lowest, with another gap and another ranking of the magnetic orders.", "The ground state's moments on neptunium are the spins alone, without the orbital moments that spin–orbit coupling brings. The real moments on neptunium, and their order, may be quite different, or they may vanish.", "r²SCAN puts the filled 5f levels of neptunium too high and the empty ones too low, so the real gap may be much wider than r²SCAN's, as it was by 1.5 to 2 eV in our tests of three dioxides.", "With spin–orbit coupling a gap in r²SCAN is usually too narrow, so it needn't be nearer the real one than the gap without.", "r²SCAN can choose the wrong magnetic order, or give one to a crystal that really has none."], "caution": "Some of these results are doubtful; see the notes after them.", "values": {"electron_mass_mₑ": 7.9, "electron_masses_by_direction_mₑ": {"in the ab plane": 5.2, "along c": "over 50"}, "electron_density_of_states_mass_mₑ": 11, "effective_density_of_conduction_states_at_300_K_per_cm3": 9.8e+20, "conduction_bottom_at": "zone-boundary point k = (0.5, 0.5, 0)", "distance_to_the_next_conduction_band_of_its_spin_eV": 0.02, "hole_mass_mₑ": 3.1, "hole_masses_by_direction_mₑ": {"in the ab plane": 2.1, "along c": "over 50"}, "hole_density_of_states_mass_mₑ": 4.1, "effective_density_of_valence_states_at_300_K_per_cm3": 2.1e+20, "valence_top_at": "zone-boundary point k = (0, 0, 1)", "distance_to_the_next_valence_band_of_its_spin_eV": 0.65}, "structure": {"cell": {"a": 4.33, "c": 19.683}, "sites": [["Na", "4d", 0, 0.5, 0.25], ["Sr", "2a", 0, 0, 0], ["Np", "4e", 0, 0, 0.3929], ["O", "2b", 0, 0, 0.5], ["O", "4e", 0, 0, 0.2912], ["O", "8g", 0, 0.5, 0.0936]], "relaxed_in": "r²SCAN", "starting_structure": "a calculated one from the Alexandria database"}, "ground_state": {"method": "r²SCAN", "program": "dft", "energy_above_hull_meV_per_atom": 90, "magnetic_order": "antiferromagnetic"}, "notes_on_the_results": {"notes": ["Spin–orbit coupling, which is left out, takes much of r²SCAN's gap, so the real masses may be far from these, and even several times lighter.", "Electrons, whose edge lies at the zone-boundary point k = (0.5, 0.5, 0): 5.24 mₑ in the ab plane and 4100 along c, with a harmonic mean of 7.86. Their density-of-states mass, with all bands and valleys, is 11.5 mₑ. At the edge's own wavevector, the next band of its spin lies 0.03 eV higher. Among the states within 0.1 eV of the edge, that vertical distance falls to about 0.02 eV.", "Holes, whose edge lies at the zone-boundary point k = (0, 0, 1): 2.07 mₑ in the ab plane and 10000 along c, with a harmonic mean of 3.11. Their density-of-states mass, with all bands and valleys, is 4.13 mₑ. At the edge's own wavevector, the next band of its spin lies 0.75 eV lower. Among the states within 0.1 eV of the edge, that vertical distance falls to about 0.65 eV.", "The gap of these bands, 0.63 eV, is well under HSE06's, 2.54, so their edges may be other states than the real ones, or have other shapes.", "The remaining notes are on the crystal's structure and ground state.", "A distortion to a lower symmetry strains the crystal by up to 0.8% and shifts atoms by up to 0.03 Å, which is averaged out in the structure that is given."], "on_the_method": {"known_error": "We have no test on magnets or on bands as narrow as its electrons' and holes', whose masses depend strongly on the functional, and whose real carriers often hop as small polarons."}}, "run_times": {"this_property": ["r²SCAN single point with band energies, 6 runs (12 atoms, 200 k-points, spin-polarised): from 62 s (bands at 1 k-point) to 2.8 min (bands at 149 k-points) on 16 vCPUs (Intel Xeon), summing to 11 min.", "BoltzTraP2, band interpolation and Boltzmann transport (12 atoms, 8 bands, 488 irreducible k-points): 9 s on 4 vCPUs (Intel Xeon).", "Together these used 3.0 vCPU-hours."]}}